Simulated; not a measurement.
{"formula": "YScO3", "space_group": "P6_3/mmc", "property": "lattice thermal conductivity", "of": {"temperature_K": 300}, "method": {"name": "harmonic phonons by finite displacements in r²SCAN", "program": "Our DFT code for the forces and phonopy 4.13 for the interpolation, with our own scripts for the force constants and sums", "known_error": "In our tests of r²SCAN, 11 of 136 crystals with a measured structure had an imaginary mode, and in 7 crystals whose lowest mode was at 20i to 73i cm⁻¹, VASP's lay within 9 cm⁻¹ of it."}, "notes": ["Wavevectors q are in the reciprocal axes of the conventional cell.", "The remaining notes are on the crystal's structure and ground state.", "The gap in r²SCAN is typically 20 to 30% too narrow, by our tests."], "caution": "Some of these results are doubtful; see the notes after them.", "values": {"conductivity_W_per_m_K": null}, "structure": {"cell": {"a": 3.566, "c": 12.27}, "sites": [["Y", "2a", 0, 0, 0], ["Sc", "2c", "1/3", "2/3", 0.25], ["O", "2b", 0, 0, 0.25], ["O", "4f", "1/3", "2/3", 0.0825]], "relaxed_in": "r²SCAN", "starting_structure": "a calculated one from the Materials Project"}, "ground_state": {"method": "r²SCAN", "program": "our DFT code", "energy_above_hull_meV_per_atom": 37, "magnetic_order": "none"}, "notes_on_the_results": {"notes": ["No conductivity was calculated, since the Boltzmann equation needs every phonon to be real.", "There are imaginary modes at 2 of the 8 wavevectors that were calculated. The lowest calculated mode is 88i cm⁻¹ at q = (1/4, 1/4, 0). It has 68% of its kinetic energy on Y and 31% on O, and moves the atoms mostly along c. O moves furthest. So the crystal would distort at 0 K, unless zero-point motion prevents it. Heat can make such a structure stable, which harmonic phonons can't show.", "The remaining notes are on the crystal's structure and ground state.", "Another structure of this formula, one from the Materials Project in space group Pnma, lies 21 meV per atom below the crystal."]}, "run_times": {"this_property": ["Our DFT code, r²SCAN single point, 23 runs: from 10 s (10 atoms, 96 k-points) to 34 s (20 atoms, 48 k-points) on 4 vCPUs (AMD EPYC), summing to 9.3 min.", "Our DFT code, r²SCAN single point, 19 runs (40 atoms, 24 k-points): 11 to 30 s each on 16 vCPUs (AMD EPYC), summing to 6.6 min.", "Our DFT code, r²SCAN DFPT permittivity and Born charges with their ground state (10 atoms, 98 k-points, further k-points of its own for the field's response): 26 s on 4 vCPUs (AMD EPYC).", "phonopy, phonon spectrum and thermal properties from given force constants (10 atoms): 3 s on 4 vCPUs (Intel Xeon).", "phonopy, phonon density of states from given force constants (10 atoms): 2 s on 4 vCPUs (Intel Xeon).", "Together these used 2.4 vCPU-hours."]}}